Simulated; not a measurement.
{"formula": "RbLiTiTe3", "space_group": "P2_1/m", "property": "Bader charges", "method": {"name": "r²SCAN+rVV10, with Bader's analysis of the density", "program": "our DFT code", "known_error": "In our tests on over 100 crystals, our DFT code's and VASP's mean charges of an element differed by 0.01 e in the median, and by about 0.3 e at most, in perchlorates, where our DFT code's match a calculation with all the electrons."}, "notes": ["Sites are numbered by element in the order of the structure's list, and are given only where an element's atoms differ by 0.05 e or more.", "A Bader charge is not an oxidation state: in a salt it's usually smaller, and in an alloy it also counts how the atoms share the space.", "Our own script averages the atoms' charges, and gives any maximum of the density on a bond between two like atoms of a non-metal or metalloid to those atoms.", "The values leave out spin–orbit coupling.", "The remaining notes are on the crystal's structure and ground state.", "With spin–orbit coupling a gap in r²SCAN+rVV10 is usually too narrow, so it needn't be nearer the real one than the gap without."], "caution": "The crystal's structure or ground state is in some doubt; see the notes after the results.", "structure": {"cell": {"a": 8.87, "b": 4.115, "c": 10.745, "beta": 111.78}, "sites": [["Rb", "2e", 0.2642, 0.25, 0.2922], ["Li", "2e", 0.0718, 0.25, 0.6048], ["Ti", "2e", 0.6934, 0.25, 0.1594], ["Te", "2e", 0.1039, 0.25, 0.8643], ["Te", "2e", 0.5403, 0.25, 0.8768], ["Te", "2e", 0.7463, 0.25, 0.4254]], "relaxed_in": "r²SCAN+rVV10", "starting_structure": "a calculated one from the Alexandria database"}, "values": {"mean_charges_e": {"Rb": 0.79, "Li": 0.86, "Ti": 1.55, "Te": -1.07}, "charges_of_unlike_sites_e": {"Te1": -1.05, "Te2": -0.88, "Te3": -1.28}, "mean_basin_volumes_Å3": {"Rb": 29.2, "Li": 3.8, "Ti": 11.3, "Te": 45.9}}, "ground_state": {"method": "r²SCAN+rVV10", "program": "our DFT code", "energy_above_hull_meV_per_atom": 41, "magnetic_order": "none"}, "notes_on_the_results": {"notes": ["The remaining notes are on the crystal's structure and ground state.", "In r²SCAN+rVV10, a gap as narrow as this crystal's is often half the real one, or less.", "Spin–orbit coupling takes the ground state's density of states at the Fermi level from 0.00 to 0.04 per eV per atom."]}, "run_times": {"this_property": ["Our DFT code, r²SCAN+rVV10 single point with Bader charges (12 atoms, 120 k-points): 8 s on 16 vCPUs (AMD EPYC)."]}}